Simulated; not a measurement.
{"formula": "Li4CrSbPo2O12", "space_group": "P1", "property": "relaxed structure and formation energy", "method": {"name": "r²SCAN", "program": "our DFT code", "known_error": "On oxides and halides in our tests, it missed measured formation enthalpies by 0.07 eV per atom and volumes by 1% on average."}, "notes": ["DFT took every step of the relaxation. No distortion of lower symmetry was looked for, except any that an order of spins or orbitals brings, so the crystal may be unstable against one.", "The values with spin–orbit coupling rest on a further run, with no atom moved and the spins started along c. All the others leave it out. In our tests on six compounds, our DFT code and VASP differed by 0.01 eV per atom on average in the coupling's effect on the formation energy.", "The hull is built from a list of measured and predicted phases of these elements, in the same method. Most of those were relaxed by a learned potential and then loosely by DFT, which in a few left the potential's cell as it was.", "In our tests the cohesive energies of 22 transition metals missed by 0.4 eV per atom on average, and a compound carries its elements' errors in proportion.", "Without spin–orbit coupling, which lowers free atoms of Tl, Pb, Bi and Po, the cohesive energy is too high.", "The density takes Po's mass number as 209.", "A label such as Li1 counts that element's sites, in the structure's order.", "Our list of phases has no other structure of this formula, so none was compared.", "Nearly all the compounds of Po from which the hull is built are copies of like elements' compounds, so a missing competing phase is likelier than usual.", "Polonium has no stable isotope, so this crystal is radioactive.", "Without spin–orbit coupling, the gap in r²SCAN of a compound of Pb, Bi or Po can be far wider than the real one, as it is in PbTe and Bi₂Te₃.", "r²SCAN can choose the wrong magnetic order, or give one to a crystal that really has none."], "caution": "Some of these results are doubtful; see the notes after them.", "values": {"formation_energy_eV_per_atom": -1.579, "energy_above_hull_meV_per_atom": 135, "cohesive_energy_eV_per_atom": 4.12, "band_gap_eV": 0.35, "density_g_per_cm3": 6.02, "volume_Å3_per_atom": 11.19, "magnetic_order": "antiferromagnetic", "kind_of_order_is_decided_in_this_method": false, "net_moment_μB_per_formula_unit": 0.0, "formation_energy_with_spin_orbit_eV_per_atom": -1.511, "band_gap_with_spin_orbit_eV": 0.34, "dimensions_of_bonding": 3, "is_polar": true, "nearest_neighbours_Å": {"Cr–O": 1.65, "Li–O": 1.95, "Sb–O": 1.95, "Po–O": 1.99}, "neighbours": {"Li1": "6 O (3 at 1.95 to 2.00 and 3 at 2.26 to 2.41 Å) [LiO₆ octahedron, uneven bonds, angles 75 to 111°]", "Li2": "6 O at 2.04 to 2.27 Å [LiO₆ octahedron, uneven bonds, angles 73 to 105°]", "Li3": "6 O at 1.99 to 2.40 Å [LiO₆ octahedron, uneven bonds, angles 70 to 109°]", "Li4": "6 O (3 at 1.95 to 1.99 and 3 at 2.25 to 2.37 Å) [LiO₆ octahedron, uneven bonds, angles 72 to 109°]", "Cr": "6 O (3 at 1.65 to 1.67 and 3 at 2.06 to 2.20 Å) [CrO₆ octahedron, uneven bonds, angles 74 to 104°]", "Sb": "6 O at 1.95 to 2.04 Å [SbO₆ octahedron, angles 82 to 99°]", "Po1": "6 O (5 at 1.99 to 2.18 and 1 at 2.54 Å) [PoO₆ octahedron, uneven bonds, angles 78 to 105°]", "Po2": "6 O (4 at 2.01 to 2.26 and 2 at 2.58 to 2.64 Å) [PoO₆ octahedron, uneven bonds, angles 76 to 105°]", "O1": "1 Cr at 1.67 Å, 2 Li at 2.07 and 2.40 Å and 1 Po at 2.54 Å", "O2, O5, O6 and O9": "1 Sb at 1.98 to 2.03 Å, 2 Li (1 at 1.95 to 2.05 and 1 at 2.26 to 2.41 Å) and 1 Po at 2.11 to 2.18 Å", "O3 and O8": "1 Cr at 1.65 Å, 2 Li at 2.08 to 2.37 Å and 1 Po at 2.58 to 2.64 Å", "O4": "2 Li at 1.96 and 2.27 Å, 1 Po at 2.01 Å and 1 Cr at 2.07 Å", "O7 and O11": "1 Sb at 1.95 to 2.04 Å, 2 Li at 2.00 to 2.25 Å and 1 Po at 2.14 to 2.26 Å", "O10 and O12": "2 Li at 1.95 to 2.09 Å, 1 Po at 1.99 to 2.04 Å and 1 Cr at 2.06 to 2.20 Å"}, "shortest_distances_of_other_pairs_Å": {"Li–Po": 2.95, "Li–Sb": 2.99, "Li–Cr": 3.0, "Li–Li": 3.69, "Cr–Po": 3.73, "Sb–Po": 3.78}, "lowest_mixture_of_other_formulas": [{"formula": "Li2CrO4", "space_group": "R-3", "share_of_atoms": 0.35, "formation_energy_eV_per_atom": -2.143, "structure_is_from": "the Materials Project"}, {"formula": "PoO2", "space_group": "Pbca", "share_of_atoms": 0.3, "formation_energy_eV_per_atom": -1.09, "structure_is_by_analogy": true}, {"formula": "Li3SbO4", "space_group": "P2/c", "share_of_atoms": 0.2, "formation_energy_eV_per_atom": -2.022, "structure_is_from": "the Materials Project"}, {"formula": "LiSbO3", "space_group": "Pnna", "share_of_atoms": 0.125, "formation_energy_eV_per_atom": -1.853, "structure_is_from": "the Materials Project"}, {"formula": "O2", "space_group": "C2/m", "share_of_atoms": 0.025, "formation_energy_eV_per_atom": -0.028, "structure_is_from": "the Materials Project"}], "energy_above_that_mixture_meV_per_atom": 135}, "structure": {"cell": {"a": 5.194, "b": 5.612, "c": 7.713, "alpha": 84.38, "beta": 89.7, "gamma": 89.87}, "sites": [["Li", "1a", 0, 0, 0], ["Li", "1a", -0.0015, 0.9802, 0.4873], ["Li", "1a", 0.519, 0.5005, -0.0056], ["Li", "1a", 0.5165, 0.4971, 0.4916], ["Cr", "1a", 0.0163, 0.5657, 0.2686], ["Sb", "1a", 0.5058, 0.0793, 0.7843], ["Po", "1a", -0.0013, 0.5769, 0.7637], ["Po", "1a", 0.516, 0.0428, 0.2815], ["O", "1a", 0.1561, 0.6001, 0.073], ["O", "1a", 0.1809, 0.9234, 0.723], ["O", "1a", 0.1535, 0.3249, 0.3675], ["O", "1a", 0.3085, 0.7557, 0.374], ["O", "1a", 0.3549, 0.4104, 0.7232], ["O", "1a", 0.3572, 0.0982, 0.0192], ["O", "1a", 0.6491, 0.1164, 0.5497], ["O", "1a", 0.7242, 0.4733, 0.2266], ["O", "1a", 0.6955, 0.7852, 0.8755], ["O", "1a", 0.8758, 0.9116, 0.2395], ["O", "1a", 0.7958, 0.2705, 0.8821], ["O", "1a", 0.8572, 0.6303, 0.5241]], "relaxed_in": "r²SCAN", "before_relaxation": {"source": "a guess, made by putting other elements into another crystal's structure, with its cell estimated from like compounds, by learned potentials and a fit to DFT's volumes", "space_group": "P1", "cell": {"a": 5.254, "b": 5.598, "c": 7.679, "alpha": 85.08, "beta": 89.86, "gamma": 89.92}, "sites": [["Li", "1a", 0, 0, 0], ["Li", "1a", 0.0052, 0.977, 0.4587], ["Li", "1a", 0.5017, 0.549, 0.0146], ["Li", "1a", 0.5089, 0.5106, 0.4624], ["Cr", "1a", 0.0029, 0.5633, 0.2654], ["Sb", "1a", 0.5041, 0.0752, 0.7625], ["Po", "1a", 0.0054, 0.572, 0.7649], ["Po", "1a", 0.5018, 0.0719, 0.2653], ["O", "1a", 0.1281, 0.5946, 0.0067], ["O", "1a", 0.1768, 0.8964, 0.7027], ["O", "1a", 0.2024, 0.2582, 0.3371], ["O", "1a", 0.3118, 0.7732, 0.3326], ["O", "1a", 0.3269, 0.4041, 0.7013], ["O", "1a", 0.3709, 0.087, 0.0146], ["O", "1a", 0.6413, 0.0881, 0.5152], ["O", "1a", 0.675, 0.3871, 0.2158], ["O", "1a", 0.6998, 0.7659, 0.8424], ["O", "1a", 0.8119, 0.8934, 0.2136], ["O", "1a", 0.8201, 0.2663, 0.8415], ["O", "1a", 0.8762, 0.5882, 0.5254]]}}, "notes_on_the_results": {"notes": ["The crystal's relaxation moved far from the starting structure.", "Through its 6 O, each Li shares faces with 0 to 1 Cr, 0 to 1 Sb and 0 to 1 Po, edges with 0 to 2 Cr, 0 to 2 Sb and 0 to 3 Po, and corners with 6 Li (Li–O–Li 120 to 135°), 0 to 2 Cr, 0 to 2 Sb and 0 to 3 Po. Through its 6 O, Cr shares a face with 1 Li, edges with 3 Li, and corners with 3 Li and 6 Po. Through its 6 O, Sb shares a face with 1 Li, edges with 3 Li, and corners with 3 Li and 6 Po. Through its 6 O, Po1 shares a face with 1 Li, edges with 3 Li, and corners with 3 Li, 2 Cr and 4 Sb. Through its 6 O, Po2 shares a face with 1 Li, edges with 3 Li, and corners with 3 Li, 4 Cr and 2 Sb.", "The formation energy is relative to bcc Li, antiferromagnetic bcc Cr, rhombohedral Sb, simple cubic Po and O₂ molecules.", "The PoO₂ in the mixture lies 73 meV per atom below a measured form, which is in space group Fm-3m (COD 1534201).", "The magnetic order is undecided, since the lowest states are too close to rank with confidence.", "Whether the band gap is direct is left open, since the calculated cell, of 40 atoms, is nearly 4 copies of a smaller one, whose bands it folds together.", "Spin–orbit coupling changes the gap by at most a third, and on average narrows the direct gaps by under a third of the least one, so the bands are taken not to be inverted by it. Its band edges weren't searched for again with spin–orbit coupling, so its gap with that may be too wide."]}, "run_times": {"relaxation_and_ground_state": ["Our DFT code, r²SCAN single point, 29 runs: from 21 s (20 atoms, 90 k-points, light settings) to 7.2 min (40 atoms, 96 k-points, spin-polarised) on 16 vCPUs, summing to 28 min.", "Our DFT code, r²SCAN relaxation, 5 runs: from 3.7 min (20 atoms, 192 k-points, spin-polarised, 2 steps) to 58 min (40 atoms, 48 k-points, spin-polarised, 23 steps) on 16 vCPUs, summing to 1.8 h.", "Our DFT code, r²SCAN single point with band energies, 3 runs (40 atoms, spin-polarised): from 3.0 min (36 k-points, bands at 14 k-points) to 14 min (96 k-points, bands at 197 k-points) on 16 vCPUs (Intel Xeon), summing to 28 min.", "Our DFT code, r²SCAN+SOC single point with band energies (40 atoms, 36 k-points, bands at 14 k-points): 24 min on 16 vCPUs (AMD EPYC).", "Together these used 51 vCPU-hours."]}}